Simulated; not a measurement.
{"formula": "Cu2ZrIn", "space_group": "Fm-3m", "property": "optical response and colour of a metal", "method": {"name": "r²SCAN", "program": "dft", "known_error": "In our tests on 21 metals, its reflectance near 633 nm missed the measured one by 4 percentage points in the median, but by 19 to 28 in copper, TiN and AuAl₂, and in an earlier test by 38 in VN."}, "notes": ["The spectrum is that of independent particles, without local fields or spin–orbit coupling. The free electrons' damping isn't calculated, but taken as 0.1 eV. The transitions between bands are smeared by 0.1 eV, and their lifetimes, which would smooth peaks and dips, are left out.", "A reflectance is a flat surface's at normal incidence, and the colour is that of its mirror reflection in daylight. They and ε are means over polarisations. The film is free-standing and has that mean ε, and the sunlight is AM1.5G. The sphere is far smaller than the wavelength, and a value for a range is a mean over photon energy. The dip is the lowest clear local minimum from 390 to 750 nm, and its place is only rough.", "r²SCAN puts the filled d bands of Cu too high, so any transitions from them begin too low, in a true metal by some tenths of an eV.", "The lowest plasmon is taken as the first energy at which ε₁ rises through zero with an ε₂ under 2, or under 5 if that zero is sharp. The strongest peak of energy loss can lie far higher. Over 8 eV ε₁ often grazes zero, so the plasmon can be many eV wide, and another zero could have counted. Its energy hasn't been tested against measurement."], "structure": {"cell": {"a": 6.386}, "sites": [["Cu", "8c", 0.25, 0.25, 0.25], ["Zr", "4a", 0, 0, 0], ["In", "4b", 0.5, 0.5, 0.5]], "relaxed_in": "r²SCAN", "starting_structure": "a measured one from the Crystallography Open Database"}, "values": {"unscreened_plasma_energy_of_free_electrons_eV": 5.22, "lowest_plasmon_eV": 13.82, "interband_onset_eV": 0.55, "reflectance_percent": {"450 nm": 41, "550 nm": 40, "633 nm": 50, "650 nm": 51}, "permittivity_at_633_nm": {"ε1": 1.0, "ε2": 17}, "dip_in_reflectance": {"wavelength_nm": 520, "reflectance_percent": 36}, "interband_ε2": {"0.5 eV": 0.63, "0.75 eV": 4.0, "1 eV": 8.9, "1.25 eV": 13, "1.5 eV": 17, "2 eV": 16, "3 eV": 12, "5 eV": 17}, "colour_CIELAB": {"L*": 71, "a*": 9, "b*": 1, "C*": 9}, "sunlight_absorbed_by_an_opaque_piece_percent": 51, "daylight_through_a_10_nm_film_percent": 35, "absorption_of_a_small_sphere_in_water_um2_per_um3": {"400 to 700 nm": 14, "700 to 1350 nm": 7.2}, "mean_interband_ε2_from_800_to_2500_nm": 8.9}, "ground_state": {"method": "r²SCAN", "program": "dft", "energy_above_hull_meV_per_atom": 0, "magnetic_order": "none"}, "notes_on_the_results": {"notes": ["The mean ε₁ first rises through zero at 1.04 eV, but with an ε₂ of 12 that is too damped to count as a plasmon. The lowest zero that is sharp, or has little loss, is the plasmon at 13.82 eV.", "Up to 8 eV, the mean ε₂ of the transitions between bands has local peaks of 19 at 1.7 eV, 17 at 3.9 eV and 17 at 4.9 eV. It first reaches 1 at 0.55 eV. A clear window, in which it stays under 1 just above the plasmon, is looked for only where the plasmon lies under 5 eV.", "Between 0.5 and 5 eV, a small sphere of it in water absorbs with its most prominent peak at 2.24 eV, where its cross-section for each volume is 16 μm² per μm³ and ε is 2.7 + 11i. By 5 eV that cross-section has risen further, to 32. The sphere's plasmon needs ε₁ near −3.5 and a small ε₂."]}, "run_times": {"this_property": ["r²SCAN single point with independent-particle optics (4 atoms, 1,024 k-points, 26 empty bands): 72 s on 4 vCPUs (AMD EPYC)."]}}